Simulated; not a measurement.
{"series": "Core levels after adsorption of compounds of Ru on bare cubic TaN(100), distorted", "what_changes": "the ligands", "about": "These values are gathered from the members' own records, and the series may have further members that aren't given here. A pair of members is compared in the methods that have both. The methods disagree on it if two put it in opposite orders, each by more than any stated margin, and it's otherwise too close to tell if one is within that margin. Signs are counted likewise. A percentage is null where the mean size is within the margin. Agreement between methods doesn't show that they're right.", "quantities": [{"quantity": "Ru 3d5/2 binding energy from the Fermi level, in eV", "methods_and_checks": ["Plane-wave PAW DFT in VASP 6.6.1, as the difference of total energies with and without a core hole, corrected on a surface for the hole's periodic images. Each functional takes the same structure, which r²SCAN+rVV10 in our DFT code relaxed, mostly from a learned potential's proposal. Each element's binding energies are tied to one measured line, so the functionals' agreement on their size shows little, and it's their changes between members that test them. The runs have a frozen core, and on our test molecules r²SCAN's 2p shifts of Al, Si, P and S were on average 6 to 7% larger than all-electron PySCF's, by up to 0.6 eV, and some metals' were off by as large a share or more. A small shift whose initial- and final-state parts nearly cancel can be off by a larger one. A member with unlike atoms of an element gives the sort that its note names. Unless the quantity names an element, that atom can be of another element from one member to the next, as the one that binds comes first. Outside metals each face has its own zero, its vacuum level, so a change of binding energy between faces includes that of their potentials, and spectra wouldn't show it as it stands. Members can differ in their site and coverage, and their own records have the known errors."], "members": [{"member": "RuO4", "note": "3d5/2 of Ru in RuO4, bonded to 4 O, and to N of the surface; its own record has a doubt; its sort is unchecked against measurements. Here the slab is probably too thin or too distorted, so Ta's lines may be off by 0.8 eV, which can be most of a shift, and others are less sure.", "r²SCAN": 279.64, "RPBE": 279.64, "PBEsol": 279.64}, {"member": "Ru(EtCp)2", "note": "3d5/2 of Ru in Ru(EtCp)2, bonded to 7 C, and to Ta of the surface; its own record has a doubt; its sort is unchecked against measurements. Here the slab is probably too thin or too distorted, so Ta's lines may be off by 0.8 eV, which can be most of a shift, and others are less sure.", "r²SCAN": 279.54, "RPBE": 279.48, "PBEsol": 279.44}], "agreement": {"margin": 0.1, "all methods": {"on_each_member's_sign": {"agree": 2, "disagree": 0}, "on_each_pair's_order": {"agree": 0, "disagree": 0, "too_close_to_tell": 1}}, "RPBE against r²SCAN": {"on_each_member's_sign": {"agree": 2, "disagree": 0}, "on_each_pair's_order": {"agree": 0, "disagree": 0, "too_close_to_tell": 1}, "mean_difference": -0.03, "mean_absolute_difference_as_percent_of_the_mean_size": 0.0, "mean_absolute_difference_in_changes_between_members_as_percent_of_their_mean_size": null}, "PBEsol against r²SCAN": {"on_each_member's_sign": {"agree": 2, "disagree": 0}, "on_each_pair's_order": {"agree": 0, "disagree": 0, "too_close_to_tell": 1}, "mean_difference": -0.05, "mean_absolute_difference_as_percent_of_the_mean_size": 0.0, "mean_absolute_difference_in_changes_between_members_as_percent_of_their_mean_size": null}}}, {"quantity": "shift of the named atom's line from the free molecule's, in eV", "methods_and_checks": ["Plane-wave PAW DFT in VASP 6.6.1, as the difference of total energies with and without a core hole, corrected on a surface for the hole's periodic images. Each functional takes the same structure, which r²SCAN+rVV10 in our DFT code relaxed, mostly from a learned potential's proposal. Each element's binding energies are tied to one measured line, so the functionals' agreement on their size shows little, and it's their changes between members that test them. The runs have a frozen core, and on our test molecules r²SCAN's 2p shifts of Al, Si, P and S were on average 6 to 7% larger than all-electron PySCF's, by up to 0.6 eV, and some metals' were off by as large a share or more. A small shift whose initial- and final-state parts nearly cancel can be off by a larger one. A member with unlike atoms of an element gives the sort that its note names. Unless the quantity names an element, that atom can be of another element from one member to the next, as the one that binds comes first. Outside metals each face has its own zero, its vacuum level, so a change of binding energy between faces includes that of their potentials, and spectra wouldn't show it as it stands. Members can differ in their site and coverage, and their own records have the known errors."], "members": [{"member": "RuO4", "note": "3d5/2 of Ru in RuO4, bonded to 4 O, and to N of the surface; counted from free RuO4's Ru bonded to 4 O; its own record has a doubt; its sort is unchecked against measurements. Here the slab is probably too thin or too distorted, so Ta's lines may be off by 0.8 eV, which can be most of a shift, and others are less sure.", "r²SCAN": -12.73, "RPBE": -12.06, "PBEsol": -11.72}, {"member": "Ru(EtCp)2", "note": "3d5/2 of Ru in Ru(EtCp)2, bonded to 7 C, and to Ta of the surface; counted from free Ru(EtCp)2's Ru bonded to 10 C; its own record has a doubt; its sort is unchecked against measurements. Here the slab is probably too thin or too distorted, so Ta's lines may be off by 0.8 eV, which can be most of a shift, and others are less sure.", "r²SCAN": -2.67, "RPBE": -2.71, "PBEsol": -2.5}], "agreement": {"margin": 0.1, "all methods": {"on_each_member's_sign": {"agree": 2, "disagree": 0}, "on_each_pair's_order": {"agree": 1, "disagree": 0}}, "RPBE against r²SCAN": {"on_each_member's_sign": {"agree": 2, "disagree": 0}, "on_each_pair's_order": {"agree": 1, "disagree": 0}, "mean_difference": 0.315, "mean_absolute_difference_as_percent_of_the_mean_size": 4.6, "mean_absolute_difference_in_changes_between_members_as_percent_of_their_mean_size": 7.1}, "PBEsol against r²SCAN": {"on_each_member's_sign": {"agree": 2, "disagree": 0}, "on_each_pair's_order": {"agree": 1, "disagree": 0}, "mean_difference": 0.59, "mean_absolute_difference_as_percent_of_the_mean_size": 7.7, "mean_absolute_difference_in_changes_between_members_as_percent_of_their_mean_size": 8.3}}}, {"quantity": "shift from the substrate's own line, of a surface atom that the species has changed, in eV", "methods_and_checks": ["Plane-wave PAW DFT in VASP 6.6.1, as the difference of total energies with and without a core hole, corrected on a surface for the hole's periodic images. Each functional takes the same structure, which r²SCAN+rVV10 in our DFT code relaxed, mostly from a learned potential's proposal. Each element's binding energies are tied to one measured line, so the functionals' agreement on their size shows little, and it's their changes between members that test them. The runs have a frozen core, and on our test molecules r²SCAN's 2p shifts of Al, Si, P and S were on average 6 to 7% larger than all-electron PySCF's, by up to 0.6 eV, and some metals' were off by as large a share or more. A small shift whose initial- and final-state parts nearly cancel can be off by a larger one. A member with unlike atoms of an element gives the sort that its note names. Unless the quantity names an element, that atom can be of another element from one member to the next, as the one that binds comes first. Outside metals each face has its own zero, its vacuum level, so a change of binding energy between faces includes that of their potentials, and spectra wouldn't show it as it stands. Members can differ in their site and coverage, and their own records have the known errors."], "members": [{"member": "RuO4", "note": "4f7/2 of surface Ta bonded to 5 N, and to O of the species; its own record has a doubt; its sort is unchecked against measurements. Here the slab is probably too thin or too distorted, so Ta's lines may be off by 0.8 eV, which can be most of a shift, and others are less sure.", "r²SCAN": 0.49, "RPBE": 0.36, "PBEsol": 0.33}, {"member": "Ru(EtCp)2", "note": "4f7/2 of surface Ta bonded to 5 N, and to C of the species; its own record has a doubt; its sort is unchecked against measurements. Here the slab is probably too thin or too distorted, so Ta's lines may be off by 0.8 eV, which can be most of a shift, and others are less sure.", "r²SCAN": -0.08, "RPBE": -0.16, "PBEsol": -0.18}], "agreement": {"margin": 0.1, "all methods": {"on_each_member's_sign": {"agree": 1, "disagree": 0, "too_close_to_tell": 1}, "on_each_pair's_order": {"agree": 1, "disagree": 0}}, "RPBE against r²SCAN": {"on_each_member's_sign": {"agree": 1, "disagree": 0, "too_close_to_tell": 1}, "on_each_pair's_order": {"agree": 1, "disagree": 0}, "mean_difference": -0.105, "mean_absolute_difference_as_percent_of_the_mean_size": 36.8, "mean_absolute_difference_in_changes_between_members_as_percent_of_their_mean_size": 8.8}, "PBEsol against r²SCAN": {"on_each_member's_sign": {"agree": 1, "disagree": 0, "too_close_to_tell": 1}, "on_each_pair's_order": {"agree": 1, "disagree": 0}, "mean_difference": -0.13, "mean_absolute_difference_as_percent_of_the_mean_size": 45.6, "mean_absolute_difference_in_changes_between_members_as_percent_of_their_mean_size": 10.5}}}]}